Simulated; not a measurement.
{"formula": "CrAsTe4", "space_group": "P2/m", "property": "magnetic moments under pressure", "method": {"name": "r²SCAN+rVV10, from cells of slightly less and more volume with the shape and atoms relaxed, at 0 K", "program": "dft", "known_error": "In our tests of r²SCAN on three strongly magnetic metals, the net moment's fall with pressure was within 12% of the measured one in two of them, but three times too small in YFe₂, and in 29 crystals whose d ln m/d ln V was 1 or more, another meta-GGA found no magnetic order in half, and typically differed by a factor of two in the rest."}, "notes": ["Its molecules, chains or layers are only weakly bound to one another, so the modulus, and any slope per GPa, is rough.", "The values leave out spin–orbit coupling.", "The remaining notes are on the crystal's structure and ground state.", "r²SCAN+rVV10 can give a metal moments that are too large, or that the real one lacks, and can choose the wrong order."], "values": {"log_moment_slope_with_log_volume": 0.89, "hydrostatic_bulk_modulus_GPa": 42.8}, "structure": {"cell": {"a": 5.806, "b": 3.914, "c": 7.13, "beta": 94.77}, "sites": [["Cr", "1a", 0, 0, 0], ["As", "1f", 0, 0.5, 0.5], ["Te", "2m", 0.2663, 0, 0.3247], ["Te", "2n", 0.2638, 0.5, 0.8593]], "relaxed_in": "r²SCAN+rVV10", "starting_structure": "a calculated one from the Alexandria database"}, "ground_state": {"method": "r²SCAN+rVV10", "program": "dft", "energy_above_hull_meV_per_atom": 53, "magnetic_order": "antiferromagnetic"}, "notes_on_the_results": {"notes": ["With 2% less and more volume (steps of 0.02 in ln V), and the shape and atoms relaxed, in the same magnetic order, the pressure changes by +0.91 and −0.80 GPa, which is a bulk modulus of 42.8 GPa. Each 1% of volume changes a by 0.58%, b by 0.23% and c by 0.22%, and the angles too.", "The integral of the spin density's size, which is 0.74 μB per atom, changes by −1.79% when squeezed and by +1.78% when stretched, so d ln m/d ln V is 0.89."]}, "run_times": {"this_property": ["r²SCAN+rVV10 relaxation in a fixed cell, 9 runs (12 atoms, 280 k-points, spin-polarised): from 33 s (1 step) to 79 s (4 steps) on 16 vCPUs (AMD EPYC), summing to 7.1 min."]}}